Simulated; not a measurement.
{"formula": "Rb2TlRhBr6", "space_group": "Fm-3m", "property": "orbital make-up of the electronic states", "method": {"name": "r²SCAN+rVV10, with Löwdin's projections of the states", "program": "our DFT code", "known_error": "In our tests on 61 crystals, our DFT code and VASP agreed within 0.05 eV on a centre and 1 point on a share nine times in ten, but another choice of orbitals often changes a share by 10 to 60% of itself, and typically moves a centre by 0.1 eV, or by 0.3 for an early metal's d and 0.7 for a metal's p."}, "notes": ["Our DFT code projects the states on free atoms' orbitals, made orthogonal by Löwdin's method, and our own script averages over energy, so counts and shares are approximate.", "A shell's centre is the mean energy of the middle 80% of its filled states, over all its element's atoms, and its marks are the means around their 10% and 90% points. Its count includes its share of the bonds, so a formally empty shell has one too.", "Energies are from the valence-band top, and states are counted down to −12 eV, or −17 for Rb 4p, Tl 6s, Tl 6p and Br 4p. A shell may have gaps between its marks, so its centre is a mean and needn't be a level. Weight in a distant band can pull a mark far out, and the centre too.", "The shares of the highest filled and the lowest empty state are means over any states that are degenerate with them. Those within 0.3 eV can differ, since a flatter band nearby can outweigh that state.", "The rest of the states lies in shells that aren't named, such as most elements' outer s, or in no orbital, as between the atoms. Most metals' empty p shells aren't projected on, so their neighbours' counts and shares take in part of that weight.", "These states are calculated without spin–orbit coupling, which would split Br 4p, Rb 4p and Tl 6p.", "The remaining notes are on the crystal's structure and ground state.", "In our tests on compounds of Rh, Ir, Pd, Pt or Au with oxygen or a halogen, the gap in r²SCAN+rVV10 was typically 30 to 50% narrower than HSE06's, which may itself be too wide.", "With spin–orbit coupling a gap in r²SCAN+rVV10 is usually too narrow, so it needn't be nearer the real one than the gap without."], "structure": {"cell": {"a": 10.977}, "sites": [["Rb", "8c", 0.25, 0.25, 0.25], ["Tl", "4a", 0, 0, 0], ["Rh", "4b", 0.5, 0.5, 0.5], ["Br", "24e", 0.2731, 0, 0]], "relaxed_in": "r²SCAN+rVV10", "starting_structure": "a calculated one from the Alexandria database"}, "values": {"filled_shells": {"Rb 4p": {"electrons_per_atom": 6.0, "centre_eV": -10.13, "lower_mark_eV": -10.2, "upper_mark_eV": -10.1}, "Tl 6s": {"electrons_per_atom": 1.8, "centre_eV": -3.88, "lower_mark_eV": -6.1, "upper_mark_eV": -0.5}, "Tl 6p": {"electrons_per_atom": 1.0, "centre_eV": null, "lower_mark_eV": null, "upper_mark_eV": -1.3}, "Rh 4d": {"electrons_per_atom": 7.8, "centre_eV": -1.75, "lower_mark_eV": -3.9, "upper_mark_eV": -0.2}, "Br 4p": {"electrons_per_atom": 5.4, "centre_eV": -2.06, "lower_mark_eV": -4.0, "upper_mark_eV": -0.6}}, "shares_within_0.3_eV_of_the_valence_band_top_percent": {"Rh 4d": 59, "Br 4p": 37, "Tl 6s": 2, "the rest": 1}, "shares_within_0.3_eV_of_the_conduction_band_bottom_percent": {"Rh 4d": 47, "Br 4p": 32, "Tl 6p": 13, "Tl 6s": 1, "the rest": 8}, "shares_of_the_highest_filled_state_percent": {"Br 4p": 59, "Tl 6s": 38, "the rest": 4}, "shares_of_the_lowest_empty_state_percent": {"Rh 4d": 48, "Br 4p": 29, "Tl 6p": 15, "the rest": 8}}, "ground_state": {"method": "r²SCAN+rVV10", "program": "our DFT code", "energy_above_hull_meV_per_atom": 41, "magnetic_order": "none"}, "notes_on_the_results": {"notes": ["Part of Tl 6p lies far down, among the s bands, which pull its lower mark down to −14.4 eV, and can pull its centre too, which comes out at −5.99 eV, so neither is given as a value.", "The highest energy at which Rb 4p holds most of the states is −10.07 eV, and the next band begins 3.85 eV above that."]}, "run_times": {"this_property": ["Our DFT code, r²SCAN+rVV10 single point with density of states (10 atoms, 4×4×4 k-mesh, 9×9×9 k-mesh for the density of states): 12 s on 16 vCPUs (Intel Xeon)."]}}